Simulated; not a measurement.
{"property": "adsorption energy", "adsorbate": "O3", "adsorbate_name": "ozone", "adsorbate_formula": "O3", "surface": "bare TiC(100)", "series": ["Adsorption of oxidants on bare TiC(100), changing the oxidant", "Adsorption of O3 on the bare (100) faces of cubic nitrides and carbides, changing the compound"], "definition": "The energy of the slab with one adsorbate, less those of the relaxed clean slab and the free adsorbate, so that a negative one means binding. It has no zero-point, thermal or spin–orbit term.", "method": "Plane-wave PAW DFT, with a dipole correction and Gaussian smearing of 0.2 eV, extrapolated to none. r²SCAN+rVV10 relaxed the slabs at a cutoff of 570 eV with a shifted 2×2 mesh, and their energies are single points with a Γ-centred 3×3 mesh. rev-vdW-DF2 and vdW-DF2 each relaxed the lowest structure and its references again, with no search of its own (so a looser form may be lower in it) and with the slab scaled to its own lattice, at 510 eV (570 for vdW-DF2). The free adsorbate is in a box, at Γ with 0.01 eV of smearing. The DFT code's cutoffs are the middle of a smooth edge, and its single points have its search for lower electronic states. The slab's runs have no spin.", "slab": "The slab was cut from the bulk crystal, with 4 atomic layers. The lowest 2 are held at the bulk's places. Its cell has 52 Ti and 52 C, and one adsorbate on one side, which is 0.82 per nm².", "search": "The learned potential PET-MAD with D3 and another learned potential proposed poses from 208 starts and 24 further moves. DFT took a few steps in 13 trials, and went on to relax 4. The search was for the whole molecule, and didn't look for its reactions, whose products may lie much lower. Starts were put in contact, so a barrier may lie between the gas and a structure here.", "known_errors": "Against 5 measured energies of small molecules on RuO₂, IrO₂ and TiN, r²SCAN+rVV10 failed our check. It missed them by 0.47 eV on average (41% of their mean), mostly binding too strongly. The other methods' errors in the energies were 31% in rev-vdW-DF2, 17% in vdW-DF2 and 36% in RPBE. Against the RPA on its own structures, on Cu, Ru, Mo and TiN, r²SCAN+rVV10 bound molecules more strongly by 0.42 eV on average (44%, in 38 cases), and atoms and radicals by 0.45 eV (12%, in 17). rev-vdW-DF2 did so by 21% and 13%. In 70 random cases, two searches that were at least as thorough as this one differed by over 0.05 eV in five (by up to 1.2 eV, or about 50%), and in a sixth only one of them found a minimum with the molecule whole. So a lower structure is missed in a few per cent or more. In 25 cases, 1.3 to 2 times the area moved the energy by 0.02 eV on average (1%), and 0.19 at most. On ten metallic faces two more held layers moved CO's and O's energies by 0.06 eV on average (2%), and by 0.13 at most.", "adsorption_energy_eV": {"r²SCAN+rVV10": -2.4, "rev-vdW-DF2": -2.22, "vdW-DF2": -2.56}, "agreement": "The 3 functionals agree on the sign. They span 0.34 eV, or 14% of r²SCAN+rVV10's value.", "lower_product_from_another_start": {"about": "So in r²SCAN+rVV10 the whole adsorbate is at best metastable. The barrier to this wasn't calculated and may be high, and other products may lie lower.", "binding": "It is split into 3 × O (bonded to the surface's C and Ti). Within the adsorbate 2 O–O bonds opened.", "energy_from_the_same_zero_eV": {"r²SCAN+rVV10": -9.57, "rev-vdW-DF2": -9.04, "vdW-DF2": -8.94}}, "log10_of_the_desorption_rate_per_s": {"about": "Only an estimate, which takes the binding energy for the barrier. Its prefactor of 1e16 per second is assumed, and could be off by two or three powers of ten. Each 0.1 eV of error in the energy is about another, and r²SCAN+rVV10 mostly binds too strongly, so the true rate is probably higher, and may lie outside the range. A reaction may come first.", "150 °C": {"r²SCAN+rVV10": -13, "range_over_the_functionals": [-14, -10]}, "300 °C": {"r²SCAN+rVV10": -5, "range_over_the_functionals": [-7, -4]}}, "in_r²SCAN+rVV10": {"geometry": {"about": "A bond here is a distance within 0.4 Å of the sum of two covalent radii, or 0.3 Å with H.", "binding": "2 of its O are each bonded to 1 Ti of the surface.", "bonds_to_the_surface": {"adsorbate O (which had bonds to 1 O) to surface Ti (which had 5 C among its neighbours)": {"ang": [1.95, 1.95], "bond_index_ICOBI": [0.63, 0.63]}}, "height_of_its_lowest_O_over_the_outermost_C_and_Ti_ang": 2.04, "its_most_changed_bonds_free_and_adsorbed_ang": {"O–O": [[1.257, 1.373], [1.257, 1.373]]}, "largest_move_in_the_slab_but_for_H_ang": {"Ti": 0.19}, "shortest_distance_to_its_periodic_images_ang": 9.18}, "parts_of_the_energy_eV": {"straining_the_slab": 0.66, "straining_the_adsorbate": 0.58, "joining_the_two_in_those_shapes": -3.64}, "rVV10's_term_within_the_whole_eV": -0.2, "bader_charges_e": {"net_on_the_adsorbate's_atoms": -0.93, "at_its_closest_bonds_before_and_after": {"adsorbate O (which had bonds to 1 O)": [-0.12, -0.5], "surface Ti (which had 5 C among its neighbours)": [1.78, 1.88]}}, "dipole_of_the_free_adsorbate_debye": 0.65, "work_function_clean_and_covered_eV": [4.51, 5.16], "d_band_centre_of_the_clean_site_from_the_fermi_level_eV": {"Ti": 1.78}, "vibrations": {"about": "Harmonic and unscaled. The slab is fixed but for atoms bonded to the adsorbate (unless 6.5 or more times as heavy as their partner), so some modes are partly the slab's. The zero-point change is with all of it fixed. The adsorbed list has only modes with over 12% of their kinetic energy on the adsorbate. Modes against the surface are rough, and those under 100 cm⁻¹ aren't listed.", "free_per_cm": [1244, 1152, 749], "adsorbed_per_cm": [900, 720, 571, 413, 381, 288, 272, 228, 225, 188, 161, 138], "change_of_zero_point_energy_on_adsorption_eV": 0.02}, "other_relaxed_structures": [{"binding": "2 of its O are each bonded to 2 Ti of the surface.", "closest_bonds": ["adsorbate O (which had bonds to 1 O) to surface Ti (which had 5 C among its neighbours), 2.13 Å", "adsorbate O (which had bonds to 1 O) to surface Ti (which had 5 C among its neighbours), 2.13 Å"], "energy_from_the_same_zero_eV": -2.16}], "structure": {"about": "In Å, from the slab's nearest atom, with z along the outward normal.", "cell_ang": [[11.016, 0.0, 0.0], [0.0, 11.016, 0.0], [0.0, 0.0, 24.0]], "adsorbate": ["O -2.23 1.50 1.91", "O -1.27 0.85 2.65", "O -0.31 0.20 1.91"], "nearest_atoms_of_the_slab": ["Ti 0.00 0.00 0.00", "Ti -2.54 1.69 0.00", "C -0.39 2.17 -0.13", "C -2.16 -0.48 -0.13", "C -2.98 3.83 -0.09", "C 0.43 -2.14 -0.09", "C 2.14 0.42 -0.09", "C -4.68 1.27 -0.09", "Ti -0.84 4.24 -0.19", "Ti -1.70 -2.55 -0.19", "Ti 1.70 2.55 -0.19", "Ti -4.24 -0.86 -0.19"]}}, "as_the_other_functionals_relaxed_it": {"rev-vdW-DF2": {"lattice_longer_by_percent": 0.0, "bond_from_its_O_to_Ti_ang": 1.97}, "vdW-DF2": {"lattice_longer_by_percent": 2.0, "bond_from_its_O_to_Ti_ang": 1.95}}, "orbital_levels_from_the_vacuum_eV": {"about": "An empty level within 1.2 eV of the vacuum is left out.", "r²SCAN+rVV10": {"free_adsorbate": {"highest_filled": -8.2, "lowest_empty": -6.0}}}, "runs_below": "They are those on the slab with its adsorbate, and any that ran out of memory. The references' had like inputs, and are left out with their warnings. The first steps were stopped after six on purpose, which the DFT code can call a failure.", "run_times": ["relaxations with a learned potential, and not DFT (107 atoms): 19 s on one shared H100.", "search for poses with the learned potential PET-MAD-S 1.6.0 and D3 (107 atoms): 378 s on 16 vCPUs (Intel Xeon).", "r²SCAN+rVV10 first steps from several poses in the DFT code, 4 runs (107 atoms): 597 to 1,897 s each on 8 vCPUs (AMD EPYC, Intel Xeon).", "r²SCAN+rVV10 relaxation, 2 runs (107 atoms): 165 to 179 s each on 8 vCPUs (AMD EPYC).", "r²SCAN+rVV10 forces at displaced structures, for vibrations, in the DFT code (107 atoms): 1,968 s on 8 vCPUs (AMD EPYC).", "run in the DFT code that needed more memory, 2 runs: 390 to 916 s each on 8 vCPUs (AMD EPYC, Intel Xeon).", "r²SCAN+rVV10 single point (107 atoms): 786 s on 16 vCPUs (Intel Xeon).", "r²SCAN+rVV10 single point, 2 runs (107 atoms): 418 to 708 s each on 8 vCPUs (AMD EPYC, Intel Xeon).", "rev-vdW-DF2 relaxation, 2 runs (107 atoms): 136 to 205 s each on 8 vCPUs (Intel Xeon).", "rev-vdW-DF2 single point, 2 runs (107 atoms): 112 to 208 s each on 8 vCPUs (Intel Xeon).", "vdW-DF2 relaxation, 2 runs (107 atoms): 132 to 205 s each on 8 vCPUs (AMD EPYC, Intel Xeon).", "vdW-DF2 single point, 2 runs (107 atoms): 168 to 233 s each on 8 vCPUs (Intel Xeon)."]}